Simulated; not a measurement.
{"formula": "SmZnPO", "space_group": "R-3m", "property": "relaxed structure and formation energy", "method": {"name": "r²SCAN", "program": "our DFT code", "known_error": "On compounds of trivalent lanthanides with 4f in the core in our tests, it missed measured volumes by 1.5% and five formation enthalpies by 0.1 eV per atom on average. Its competing phases and elements may have used one too. Put on one zero, their energies agreed within 0.13 meV per atom in nine of ten, but about one magnetic run in fifty ended in another state."}, "notes": ["A learned potential took the relaxation's first steps, and DFT finished it. No distortion of lower symmetry was looked for, except any that an order of spins or orbitals brings, so the crystal may be unstable against one.", "The hull is built from a list of measured and predicted phases of these elements, in the same method. Most of those were relaxed by a learned potential and then loosely by DFT, which in a few left the potential's cell as it was.", "Sm is calculated as trivalent, with its 4f electrons held in the core, so their moment and levels are left out. Its PAW file is pslibrary's, regenerated with an added f projector that was set by agreement with VASP.", "Holding 4f in the core leaves false steps in formation energy from one lanthanide to the next. In our tests against measurement, and relative to La₂O₃, the sesquioxides in plain r²SCAN are bound too weakly by 0.4 eV for each Pr, 0.25 for Nd and 0.1 for Sm, and too strongly by up to 0.1 for Tb to Er and 0.2 for Tm. Gd's and Lu's, with 4f in the valence, are 0.15 and 0.2 too weak on that scale. The steps are smaller in alloys. The energy above the hull mostly cancels these steps. A frozen 4f shell overstates the lanthanides' contraction. In our r²SCAN tests against measured cells, insulators' volumes were typically 2% too large with Pr or Nd and 1 to 2% too small with Dy to Tm, against 0.5% too large with Y, La or Lu. Sm's empty 4f level may really lie below the conduction band, and narrow the gap.", "The gap in r²SCAN is typically 20 to 30% too narrow, by our tests."], "caution": "Some of these results are doubtful; see the notes after them.", "structure": {"cell": {"a": 3.936, "c": 30.774}, "sites": [["Sm", "6c", 0, 0, 0.1192], ["Zn", "6c", 0, 0, 0.3038], ["P", "6c", 0, 0, 0.3863], ["O", "6c", 0, 0, 0.1947]], "relaxed_in": "r²SCAN", "before_relaxation": {"source": "a calculated one from the Materials Project", "space_group": "R-3m", "cell": {"a": 3.964, "c": 30.885}, "sites": [["Sm", "6c", 0, 0, 0.1193], ["Zn", "6c", 0, 0, 0.3037], ["P", "6c", 0, 0, 0.3868], ["O", "6c", 0, 0, 0.1948]]}}, "values": {"formation_energy_eV_per_atom": -2.067, "energy_above_hull_meV_per_atom": 0, "band_gap_eV": 1.5, "gap_is_direct": false, "least_direct_gap_eV": 1.69, "density_g_per_cm3": 6.34, "volume_Å3_per_atom": 17.2, "magnetic_order_without_4f_moments": "none", "dimensions_of_bonding": 3, "is_polar": false, "nearest_neighbours_Å": {"Sm–O": 2.32, "Zn–P": 2.38}, "neighbours": {"Sm": "4 O (1 at 2.32 and 3 at 2.35 Å) and 3 P at 3.05 Å", "Zn": "4 P (3 at 2.38 and 1 at 2.54 Å) and 3 Zn at 2.91 Å [ZnP₄ tetrahedron]", "P": "4 Zn (3 at 2.38 and 1 at 2.54 Å) and 3 Sm at 3.05 Å", "O": "4 Sm (1 at 2.32 and 3 at 2.35 Å)"}, "shortest_distances_of_other_pairs_Å": {"Sm–Zn": 3.57, "Sm–Sm": 3.7}, "lowest_mixture_of_other_formulas": [{"formula": "SmZn3P3", "space_group": "P6_3/mmc", "share_of_atoms": 0.583, "formation_energy_eV_per_atom": -0.745, "structure_is_from": "the Materials Project"}, {"formula": "Sm2O3", "space_group": "Ia-3", "share_of_atoms": 0.417, "formation_energy_eV_per_atom": -3.729, "structure_is_from": "the Materials Project"}], "energy_above_that_mixture_meV_per_atom": -79}, "notes_on_the_results": {"notes": ["Through its 3 P and 4 O, Sm shares edges with 9 Sm and 3 Zn, and corners with 6 Zn. Through its 4 P, Zn shares edges with 3 Sm and 3 Zn, and corners with 6 Sm and 6 Zn (Zn–P–Zn 111°).", "The formation energy is relative to rhombohedral Sm, hcp Zn, black P (measured enthalpies usually start from red P or else from white P, which lies higher) and O₂ molecules.", "Learned potentials relaxed some other structures of this formula and put them higher, and DFT didn't calculate them, so one may still be lower. The nearest is in space group P4/nmm, and is estimated to lie about 20 meV per atom higher.", "The relaxed crystal is itself among the listed phases, one from the Materials Project, and the Materials Project or the COD lists a sample in its space group.", "No moments survive from a start with parallel spins.", "The band gap is indirect, from the zone-boundary point k = (0, 0, 1.5) to a point near k = (0.31, 0.31, 0.03). The least direct gap lies at the zone-boundary point k = (0, 0, 1.5). Here k is in the reciprocal axes of the conventional cell."]}, "run_times": {"relaxation_and_ground_state": ["Our DFT code, r²SCAN single point, 2 runs (8 atoms): 8 s (100 k-points, spin-polarised) and 8 s (392 k-points) on 4 vCPUs (AMD EPYC).", "Our DFT code, r²SCAN relaxation (8 atoms, 100 k-points, 6 steps): 6 s on 4 vCPUs (AMD EPYC).", "Our DFT code, r²SCAN single point with band energies, 4 runs (8 atoms, 100 k-points): from 4 s (bands at 26 k-points) to 7 s (bands at 30 k-points) on 4 vCPUs (AMD EPYC), summing to 21 s.", "Together these used 2.9 vCPU-minutes."]}}